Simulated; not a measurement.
{"formula": "SrCuScS3", "space_group": "C2/m", "property": "Bader charges", "method": {"name": "r²SCAN, with Bader's analysis of the density", "program": "our DFT code", "known_error": "In our tests on over 100 crystals, our DFT code's and VASP's mean charges of an element differed by 0.01 e in the median, and by about 0.3 e at most, in perchlorates, where our DFT code's match a calculation with all the electrons."}, "notes": ["Sites are numbered by element in the order of the structure's list, and are given only where an element's atoms differ by 0.05 e or more.", "A Bader charge is not an oxidation state: in a salt it's usually smaller, and in an alloy it also counts how the atoms share the space.", "Our own script averages the atoms' charges, and gives any maximum of the density on a bond between two like atoms of a non-metal or metalloid to those atoms.", "The remaining notes are on the crystal's structure and ground state.", "r²SCAN puts Cu's and Ag's filled d levels too high, so such a compound's gap is typically 0.6 to 1.1 eV too narrow, and can close."], "caution": "The crystal's structure or ground state is in some doubt; see the notes after the results.", "values": {"mean_charges_e": {"Sr": 1.52, "Cu": 0.49, "Sc": 1.87, "S": -1.29}, "charges_of_unlike_sites_e": {"S1": -1.18, "S2": -1.29, "S3": -1.34, "S4": -1.3}, "mean_basin_volumes_Å3": {"Sr": 17.7, "Cu": 14.4, "Sc": 10.2, "S": 26.7}}, "structure": {"cell": {"a": 16.734, "b": 3.816, "c": 7.843, "beta": 102.3}, "sites": [["Sr", "4i", 0.1329, 0, 0.5725], ["Cu", "4i", 0.4662, 0, 0.7929], ["Sc", "4i", 0.1637, 0, 0.0808], ["S", "2a", 0, 0, 0], ["S", "2d", 0, 0.5, 0.5], ["S", "4i", 0.3236, 0, 0.1337], ["S", "4i", 0.3258, 0, 0.6938]], "relaxed_in": "r²SCAN", "starting_structure": "a calculated one from the Open Quantum Materials Database"}, "ground_state": {"method": "r²SCAN", "program": "our DFT code", "energy_above_hull_meV_per_atom": 90, "magnetic_order": "none"}, "notes_on_the_results": {"notes": ["The remaining notes are on the crystal's structure and ground state.", "The crystal lies 90 meV per atom above another structure of this formula, one from Alexandria in space group Cmcm."]}, "run_times": {"this_property": ["Our DFT code, r²SCAN single point with Bader charges (12 atoms, 160 k-points): 40 s on 4 vCPUs (Intel Xeon)."]}}